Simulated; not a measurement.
{"formula": "BaHf15O31", "space_group": "P1", "property": "effective masses", "method": {"name": "r²SCAN without spin–orbit coupling or phonons, as the bare bands' conductivity masses, averaged over each edge's carriers at 300 K", "program": "The DFT code and BoltzTraP2 26.3.1"}, "notes": ["A carrier's mass is the harmonic mean over directions.", "The distance to the next band is the least at one k-point, among the states within 0.1 eV of the edge.", "Values are capped at 50 mₑ. A heavier mass is only rough, and the interpolation's noise can make it far too light.", "The calculated cell is nearly 4 copies of a smaller one. That folds the bands, so the next band can be the same one, brought from another wavevector.", "The remaining notes are on the crystal's structure and ground state.", "The gap in r²SCAN is typically 20 to 30% too narrow, by our tests."], "caution": "Some of these results are doubtful; see the notes after them.", "structure": {"cell": {"a": 6.923, "b": 7.924, "c": 10.324, "alpha": 89.84, "beta": 89.29, "gamma": 87.43}, "sites": [["Ba", "1a", -0.0027, 0.0059, 0.0031], ["Hf", "1a", 0.2227, 0.7656, 0.2707], ["Hf", "1a", 0.233, 0.7459, 0.7498], ["Hf", "1a", 0.2353, 0.3298, 0.2984], ["Hf", "1a", 0.2357, 0.3285, 0.8072], ["Hf", "1a", 0.4611, 0.0271, 0.5502], ["Hf", "1a", 0.4773, 0.0281, 0.0622], ["Hf", "1a", 0.4882, 0.5879, 0.0178], ["Hf", "1a", 0.4949, 0.5731, 0.5069], ["Hf", "1a", 0.6999, 0.83, 0.791], ["Hf", "1a", 0.7224, 0.2699, 0.7695], ["Hf", "1a", 0.7262, 0.2737, 0.2606], ["Hf", "1a", 0.7374, 0.8338, 0.3029], ["Hf", "1a", 0.9683, 0.5137, 0.5537], ["Hf", "1a", 0.9695, 0.5161, 0.0502], ["Hf", "1a", 0.9806, 0.0805, 0.5165], ["O", "1a", 0.0099, 0.3067, 0.1718], ["O", "1a", 0.0134, 0.8917, 0.3857], ["O", "1a", 0.0174, 0.2872, 0.6612], ["O", "1a", 0.185, 0.5697, 0.9068], ["O", "1a", 0.186, 0.9556, 0.6386], ["O", "1a", 0.1895, 0.5525, 0.4101], ["O", "1a", 0.2362, 0.9704, 0.1658], ["O", "1a", 0.2618, 0.1459, 0.4376], ["O", "1a", 0.2653, 0.546, 0.1522], ["O", "1a", 0.2676, 0.5337, 0.6483], ["O", "1a", 0.2913, 0.1513, 0.9345], ["O", "1a", 0.4215, 0.8083, 0.9002], ["O", "1a", 0.4421, 0.2077, 0.6844], ["O", "1a", 0.4442, 0.8047, 0.4063], ["O", "1a", 0.4462, 0.2313, 0.1784], ["O", "1a", 0.5053, 0.7849, 0.6535], ["O", "1a", 0.5181, 0.3948, 0.3759], ["O", "1a", 0.5174, 0.4139, 0.8718], ["O", "1a", 0.5326, 0.7811, 0.1573], ["O", "1a", 0.6711, 0.0505, 0.896], ["O", "1a", 0.6885, 0.06, 0.4167], ["O", "1a", 0.6939, 0.4562, 0.6299], ["O", "1a", 0.6959, 0.4599, 0.1226], ["O", "1a", 0.741, 0.0438, 0.1695], ["O", "1a", 0.7679, 0.0336, 0.6592], ["O", "1a", 0.7695, 0.6435, 0.4387], ["O", "1a", 0.7738, 0.6801, 0.9421], ["O", "1a", 0.9336, 0.3089, 0.4139], ["O", "1a", 0.9377, 0.3285, 0.8996], ["O", "1a", 0.9452, 0.7107, 0.7015], ["O", "1a", 0.9495, 0.7207, 0.1812]], "relaxed_in": "r²SCAN", "starting_structure": "a calculated one from the Open Quantum Materials Database"}, "values": {"electron_mass_mₑ": 6.7, "electron_masses_by_direction_mₑ": {"along a": 2.5, "at 2° from the normal to the ac plane": 36, "at 2° from the normal to the ab plane": "over 50"}, "electron_density_of_states_mass_mₑ": 6.6, "effective_density_of_conduction_states_at_300_K_per_cm3": 4.3e+20, "distance_to_the_next_conduction_band_eV": 0.72, "hole_mass_mₑ": 5.4, "hole_masses_by_direction_mₑ": {"at 16° from the normal to the bc plane": 2.1, "at 16° from b": 15, "along c": "over 50"}, "hole_density_of_states_mass_mₑ": 5.7, "effective_density_of_valence_states_at_300_K_per_cm3": 3.4e+20, "distance_to_the_next_valence_band_eV": 0.02}, "ground_state": {"method": "r²SCAN", "program": "dft", "energy_above_hull_meV_per_atom": 91, "magnetic_order": "none"}, "notes_on_the_results": {"notes": ["Electrons: 2.45 mₑ along a, 36.1 at 2° from the normal to the ac plane and 67 at 2° from the normal to the ab plane, with a harmonic mean of 6.65. Their density-of-states mass, with all bands and valleys, is 6.62 mₑ. At the edge's own wavevector, the next band lies 0.84 eV higher. Among the states within 0.1 eV of the edge, that vertical distance falls to about 0.72 eV.", "Holes: 2.10 mₑ at 16° from the normal to the bc plane, 15.1 at 16° from b and 62 along c, with a harmonic mean of 5.38. Their density-of-states mass, with all bands and valleys, is 5.70 mₑ. At the edge's own wavevector, the next band lies 0.07 eV lower. Among the states within 0.1 eV of the edge, that vertical distance falls to about 0.02 eV."], "on_the_method": {"known_error": "We have no test on bands as narrow as its electrons' and holes', whose masses depend strongly on the functional, and whose real carriers often hop as small polarons."}}, "run_times": {"this_property": ["r²SCAN single point with band energies (47 atoms, 18 k-points, bands at 50 k-points): 3.5 min on 4 vCPUs (Intel Xeon 6975P-C).", "r²SCAN single point with band energies, 2 runs (47 atoms, 18 k-points): 10 s (bands at 285 k-points) and 13 s (bands at 320 k-points) on one H100 GPU.", "r²SCAN single point with band energies, 2 runs (47 atoms, 18 k-points): 3.2 min (bands at 265 k-points) and 3.8 min (bands at 320 k-points) on 16 vCPUs.", "BoltzTraP2, band interpolation and Boltzmann transport (47 atoms, 8 bands, 580 irreducible k-points): 5 s on 4 vCPUs (AMD EPYC).", "Together these used 2.1 vCPU-hours and 23 s of an H100."]}}